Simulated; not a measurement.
{"formula": "Y2SnI2", "space_group": "P-3m1", "property": "band gap", "method": {"name": "HSE06, without phonons or spin–orbit coupling, but for the values that name the coupling", "program": "dft", "known_error": "In our tests on 27 semiconductors to which it gave under 1 eV, HSE06 missed the measured gap by 0.2 eV on average."}, "notes": ["The change that spin–orbit coupling makes to the gap is from HSE06 made self-consistent with it.", "The gap with the coupling is the one to compare with measurement.", "In our tests on 16 gaps under 4 eV, HSE06 with the coupling was 0.2 eV narrower than measured on average, and it can be 1 eV narrower in an ionic crystal."], "structure": {"cell": {"a": 4.363, "c": 10.677}, "sites": [["Y", "2d", "1/3", "2/3", 0.158], ["Sn", "1a", 0, 0, 0], ["I", "2d", "1/3", "2/3", 0.6615]], "relaxed_in": "r²SCAN+rVV10", "starting_structure": "a calculated one from the Alexandria database"}, "values": {"band_gap_eV": 0.24, "gap_type": "indirect", "valence_top_at": "Γ", "conduction_bottom_at": "M", "least_direct_gap_eV": 0.83, "least_direct_gap_at": "M", "band_gap_with_spin_orbit_eV": 0.06, "least_direct_gap_with_spin_orbit_eV": 0.81}, "ground_state": {"method": "r²SCAN+rVV10", "program": "dft", "energy_above_hull_meV_per_atom": 0, "band_gap_eV": 0.09, "band_gap_with_spin_orbit_eV": 0.0, "magnetic_order": "none"}, "notes_on_the_results": {"notes": ["The remaining notes are on the crystal's structure and ground state.", "Spin–orbit coupling takes the ground state's density of states at the Fermi level from 0.00 to 0.04 per eV per atom."]}, "run_times": {"this_property": ["HSE06 single point, 2 runs (5 atoms): 8 s (36 k-points) and 19 s (72 k-points) on 16 vCPUs (Intel Xeon).", "HSE06 single point with band energies (5 atoms, 72 k-points, bands at 5 k-points): 16 s on 16 vCPUs (Intel Xeon).", "HSE06+SOC single point (5 atoms, 36 k-points): 23 s on 16 vCPUs (AMD EPYC).", "Together these used 18 vCPU-minutes."]}}